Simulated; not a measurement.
{"formula": "Sr2Ag3Zn5", "space_group": "P-4m2", "property": "plasma frequency and Fermi velocity", "method": {"name": "r²SCAN", "program": "The DFT code and BoltzTraP2 26.3.1", "known_error": "In our tests on 28 metals, its plasma frequencies missed the measured ones by 13% in the median and were mostly too high, most of all in the magnets Fe and FeSn, at 1.7 and 2.6 times the measured."}, "notes": ["BoltzTraP2 interpolated the bands from 252 irreducible k-points. The sums over the Fermi surface are at 300 K, without spin–orbit coupling. The plasma frequency is Drude's, unscreened. All electrons are taken to have one mean free path λ, which isn't calculated. Correlations that make electrons heavier are left out."], "values": {"plasma_frequency_eV": 5.07, "rms_fermi_velocity_1e5_m_per_s": 7.02, "resistivity_times_mean_free_path_1e-16_ohm_m2": 14.5, "lowest_plasma_frequency_eV": 4.2, "highest_plasma_frequency_eV": 5.45, "resistivity_times_mean_free_path_along_best_axis_1e-16_ohm_m2": 12.1, "resistivity_times_mean_free_path_along_worst_axis_1e-16_ohm_m2": 24.1}, "structure": {"cell": {"a": 4.36, "c": 11.186}, "sites": [["Sr", "2g", 0, 0.5, 0.2573], ["Ag", "1a", 0, 0, 0], ["Ag", "2g", 0, 0.5, 0.8528], ["Zn", "1b", 0.5, 0.5, 0], ["Zn", "1c", 0.5, 0.5, 0.5], ["Zn", "1d", 0, 0, 0.5], ["Zn", "2g", 0, 0.5, 0.6176]], "relaxed_in": "r²SCAN", "starting_structure": "a calculated one from the Alexandria database"}, "ground_state": {"method": "r²SCAN", "program": "dft", "energy_above_hull_meV_per_atom": 55, "magnetic_order": "none"}, "notes_on_the_results": {"notes": ["The plasma frequency is 5.45 eV in the ab plane and 4.20 along c, with a root mean square of 5.07. On their own k-mesh, these sums have 0.42 states per eV and atom at the Fermi level.", "The resistivity times λ is 12.1 × 10⁻¹⁶ Ω m² in the ab plane and 24.1 along c, with a harmonic mean of 14.5."]}, "run_times": {"this_property": ["r²SCAN single point with band energies (10 atoms, 200 k-points, bands at 50 k-points): 47 s on 4 vCPUs (Intel Xeon).", "r²SCAN single point with band energies, 4 runs (10 atoms, 200 k-points): from 8 s (bands at 105 k-points) to 54 s (bands at 320 k-points) on 16 vCPUs, summing to 95 s.", "BoltzTraP2, band interpolation and Boltzmann transport, 3 runs (10 atoms, 9 bands): from 14 s (50 irreducible k-points) to 19 s (252 irreducible k-points) on 4 vCPUs (AMD EPYC), summing to 47 s.", "Together these used 32 vCPU-minutes."]}}